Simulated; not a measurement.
{"property": "capture of carriers at a defect's level", "host": "β-Si₃N₄", "formula": "Si3N4", "space_group": "P6_3/m", "defect": "Sc on a site of Si", "symbol": "Sc_Si", "level": "(0/-1)", "series": ["Capture at the levels of Sc_Si in β-Si₃N₄", "Capture at the (0/-1) level of Sc_Si in β-Si₃N₄, alone and with a neighbouring defect", "Capture at the (0/-1) level of defects on a site of Si in β-Si₃N₄", "Capture at the (0/-1) level of Sc on a cation's site, in several hosts"], "method": "Every value is calculated by DFT, and not measured, in our plane-wave PAW DFT code. Each is under its method's name: the screened hybrid HSE06; DD-r²SCAN, which is r²SCAN with a share of 1/ε∞ = 0.248 of unscreened exact exchange; the middle-range hybrid HISS; or plain r²SCAN, whose gap is too narrow. The cell has 168 sites, on r²SCAN's lattice, with one mean-value k-point and smooth cutoffs centred on 480 eV (HSE06 and HISS) and 510 eV (DD-r²SCAN and r²SCAN). Each charge's start came from a search of many sites, shapes and spins in r²SCAN and HSE06. HSE06 relaxed those starts. To find two states that a downhill path joins, one charge's structure is then given the other charge and relaxed. Each method relaxed both states at those spins, and followed each along the line through the minima, with closed shells kept unpolarised. Lower electronic states were searched for at both minima's structures, and not at the other points. The points take a looser SCF tolerance than the default, which moved a test's energy by under 0.2 meV. Where the carrier leaves its orbital on the defect, the difference of the two curves is extended as a straight line. Levels have Kumagai and Oba's correction (Phys. Rev. B 89, 195205), and count from that method's own band edges. The ions beyond the cell are added, as a second vibration that a point charge displaces, to the relaxation energies, Huang–Rhys factors, light, barriers and cross-sections. Cross-sections follow Alkauskas, Yan and Van de Walle (Phys. Rev. B 90, 075202), on each method's anharmonic curves. All take HSE06's electron–phonon coupling with the bands within 26 meV of the edge, uncorrected for the cell's charge, and a point charge's Sommerfeld factor at HSE06's harmonic mean mass. That analysis is by our own code. There is no spin–orbit coupling, dispersion term, vibrational entropy or narrowing of the gap by vibrations.", "lab_check": {"result": "This kind missed most of the marks that were set before it was compared with measurements. Only its levels passed. The figures are HSE06's, mostly for Si, Ge and GaN, and no gate oxide or silicon nitride was checked.", "levels": "Passed in HSE06 and DD-r²SCAN, and missed in the other two. 55 of 57 were found, and missed by 0.13 eV on average (10% of the gap), and by up to 0.67. DD-r²SCAN's missed by 0.13, HISS's by 0.18 and r²SCAN's by 0.28. Differences within a host missed by 0.14 eV, which is 90% of their mean size, though those over 0.2 eV had the right sign in 93% of pairs. The only three in oxides (Ga₂O₃ and ZnO) were all about 0.4 eV too shallow (34 to 71% of their depth). HSE06's gaps of GaN and AlN are 8% too narrow, and the other hybrids' 5 to 16% too wide. Oxides' gaps may be further off.", "relaxation_energies": "Missed. 20 were too large by 0.17 eV on average (53% of the measured mean), as an offset and not a factor, and the other hybrids' were larger still. In GaN about 0.07 eV of that comes from how the measured ones are defined. Changes within a host were good to 28%, and those over 0.1 eV had the right sign in 96% of pairs. Ten phonon energies were 37% too low, largely as they leave out the ions beyond the cell.", "light": "Missed. All 16 energies were too low, by 0.45 eV on average (17%; DD-r²SCAN's missed by 12% and HISS's by 11%) and by up to 1.3 in ZnO, though changes over 0.2 eV within a host all had the right sign. Ten widths in GaN were within 11% on average, but their order was unreliable.", "cross_sections": "Missed badly. 30 of 44 got a value. The 16 that release under three times their relaxation energy were off by a median factor of 10, and by up to 10⁵. The other 14 were off by a median factor of about 6,000, and by up to 10¹⁰ or more, nearly all too low, as were all 7 at attractive centres.", "barriers": "Missed. The cross-sections' own had a value for only 11, which missed by 0.02 eV on average, or as much as their size. Of the 16 classical barriers on the curves, 8 were under 0.1 eV, and the rest were 0.12 to 2.3 eV. So a high barrier or a small cross-section here doesn't show that the real capture is slow."}, "known_error": "A random sample, of 69 levels of 25 defects, was repeated in HSE06 in a cell about twice as large, at one k-point. In gaps over 2 eV the levels moved by 0.3% of the gap on average, the relaxation energies by 1.5% of their mean and the barriers by 5% of theirs. In narrower gaps those were 1.3%, 7% and 27%, the last mostly in a few cases. Cross-sections typically moved under twofold, but at worst by over 10⁵ (in Ge). By the later, fuller set of those repeats, about one in nine distances between the minima, and one in seven Huang–Rhys factors, moved by 10% or more. Searching 26 crossings in all coordinates changed their barriers by about 20% of their mean, and lowered 5 by over 0.1 eV. In a small cell, VASP's HSE06 repeated 172 sums of the two relaxation energies to 0.3% of their mean in the wider gaps, and to 0.5% in the narrower. In one more it ended in another electronic state, and was 55% higher. A barrier that rests on an extended curve is rough. Searching 47 defects again, with three times the random moves, found a state that was over 0.1 eV lower at 5 of their 154 stable charges (3%), all in oxides.", "definitions": "Q is the mass-weighted distance along the straight line from the higher charge's minimum (x = 0) to the lower's (x = 1). A charge's relaxation energy is its energy at the other's structure above its own minimum. Its phonon energy is from the cell's curvature along Q about that minimum, and its Huang–Rhys factor counts the phonons in its relaxation. A barrier on the curves is the least classical energy at which the two states meet, with the carrier at its band's edge. Tunnelling or a crossing off the line can make a real activation energy far lower, and a repulsive centre's field adds to it. Marcus's is (released − λ)²/4λ, for the mean relaxation energy λ, where the two are within twofold. A capture is inverted if it releases more than the final charge's relaxation energy. Light's energies are vertical ones, between the level and that band's edge. They're given where they lie in the gap and both charges keep the carrier on the defect, and don't show that it glows. A width is at half height, for a Gaussian. It takes one vibration along the line for all those in the cell, and so is narrower than they would give wherever soft and stiff ones both take part. A cross-section is for direct capture by many phonons alone, into one final structure, and is the coefficient over √(3kT/m), with the density-of-states mass. It leaves out capture through excited or hydrogen-like states, other vibrations, Auger capture and light, so a real one can be far larger. The carrier is taken to be in its band, though many oxides trap holes by themselves. A host's atom between the sites, with an empty site beside it, has sometimes just swung aside by about 1 Å, with its bonds whole. A small v is a vacancy.", "band_gap_eV": {"HSE06": 5.77, "DD-r²SCAN": 6.95, "HISS": 6.62, "r²SCAN": 4.99}, "level_above_valence_band_eV": {"HSE06": 0.58, "DD-r²SCAN": 1.14, "HISS": 1.01, "r²SCAN": 0.16}, "distance_between_the_minima_u½Å": {"HSE06": 1.11, "DD-r²SCAN": 1.16, "HISS": 1.19, "r²SCAN": 0.79}, "longest_move_of_an_atom_Å": {"HSE06": 0.11, "DD-r²SCAN": 0.11, "HISS": 0.11, "r²SCAN": 0.08}, "part_of_each_relaxation_energy_from_ions_beyond_the_cell_eV": 0.21, "states": [{"charge": 0, "net_spin_μB": 1, "structure_in_HSE06": "One Sc lies on a 4-fold site of Si, with 4 N at 1.97 to 2.06 Å.", "relaxation_is_a_rough_one_from_an_extended_curve_in": "HSE06 and r²SCAN", "relaxation_energy_eV": {"HSE06": 0.65, "DD-r²SCAN": 0.79, "HISS": 0.87, "r²SCAN": 0.41}, "phonon_energy_meV": {"HSE06": 57, "DD-r²SCAN": 61, "HISS": 63, "r²SCAN": 42}, "Huang_Rhys_factor": {"HSE06": 9.3, "DD-r²SCAN": 11.0, "HISS": 12.0, "r²SCAN": 6.5}}, {"charge": -1, "net_spin_μB": 0, "structure_in_HSE06": "One Sc lies on a 4-fold site of Si, with 4 N at 1.98 to 2.00 Å.", "relaxation_energy_eV": {"HSE06": 0.83, "DD-r²SCAN": 0.94, "HISS": 1.0, "r²SCAN": 0.53}, "phonon_energy_meV": {"HSE06": 67, "DD-r²SCAN": 70, "HISS": 71, "r²SCAN": 67}, "Huang_Rhys_factor": {"HSE06": 11.0, "DD-r²SCAN": 12.0, "HISS": 13.0, "r²SCAN": 6.4}}], "electron_capture": {"reaction": "Sc_Si(0) + e⁻ → Sc_Si(-1)", "centre": "neutral", "energy_released_eV": {"HSE06": 5.18, "DD-r²SCAN": 5.81, "HISS": 5.62, "r²SCAN": 4.83}, "barrier_on_the_curves_eV": {"HSE06": "over 2.5", "DD-r²SCAN": "over 2.5", "HISS": "over 2.5", "r²SCAN": "over 2.5"}, "Marcus's_barrier_eV": {"HSE06": "over 2.5", "DD-r²SCAN": "over 2.5", "HISS": "over 2.5", "r²SCAN": "over 2.5"}, "emitted_light_eV": {"HSE06": 4.35, "DD-r²SCAN": 4.87, "HISS": 4.62, "r²SCAN": 4.3}, "its_width_at_0_K_eV": {"HSE06": 0.63, "DD-r²SCAN": 0.66, "HISS": 0.68, "r²SCAN": 0.58}, "absorbed_light_that_frees_the_carrier_eV": {"DD-r²SCAN": 6.6, "HISS": 6.49}, "doubts_on_the_cross_section": "In HSE06 the capture releases over three times its relaxation energy, where one vibration gives far too little, and other routes usually take over. The coupling along the line is very weak, as it is where symmetry forbids it, so other vibrations, or a band just past the edge, may carry the capture.", "direct_multiphonon_cross_section_at_300_K_cm²": {"HSE06": "under 1e-24", "DD-r²SCAN": "under 1e-24", "HISS": "under 1e-24", "r²SCAN": "under 1e-24"}, "in_HSE06": {"coupling_eV_per_u½Å": 0.0004, "coupling_taken_at": "Sc_Si(0)", "Sommerfeld_factor_at_300_K": 1.0}}, "hole_capture": {"reaction": "Sc_Si(-1) + h⁺ → Sc_Si(0)", "centre": "attractive", "energy_released_eV": {"HSE06": 0.58, "DD-r²SCAN": 1.14, "HISS": 1.01, "r²SCAN": 0.16}, "barrier_rests_on_an_extended_curve_in": "HSE06, DD-r²SCAN, HISS and r²SCAN", "barrier_on_the_curves_eV": {"HSE06": 0.0, "DD-r²SCAN": 0.06, "HISS": 0.01, "r²SCAN": 0.04}, "Marcus's_barrier_eV": {"HSE06": 0.01, "DD-r²SCAN": 0.02, "HISS": 0.0, "r²SCAN": 0.05}, "emitted_light_eV": {"DD-r²SCAN": 0.35, "HISS": 0.14}, "absorbed_light_that_frees_the_carrier_eV": {"HSE06": 1.42, "DD-r²SCAN": 2.09, "HISS": 2.01, "r²SCAN": 0.69}, "doubts_on_the_cross_section": "A value over 4.2e-14 cm² passes what s-wave scattering allows at 300 K, so it only shows that the capture is very fast.", "direct_multiphonon_cross_section_at_300_K_cm²": {"HSE06": 1.8e-13, "DD-r²SCAN": 8.3e-14, "HISS": 1.8e-13, "r²SCAN": 3.6e-14}, "its_range_among_the_hybrids_in_decades": 0.3, "in_HSE06": {"coupling_eV_per_u½Å": 0.054, "coupling_taken_at": "Sc_Si(0)", "Sommerfeld_factor_at_300_K": 21.0, "coefficient_at_300_K_cm³_per_s": 2.1e-06, "cross_section_cm²": {"150 K": 3.8e-13, "450 K": 1.1e-13}, "its_activation_energy_near_300_K_eV": -0.03}}, "agreement_between_methods": {"the_level_lies": {"in the gap's lower half": "HSE06, DD-r²SCAN, HISS and r²SCAN"}, "the_lower_barrier_on_the_curves_is": {"the hole's": "HSE06, DD-r²SCAN, HISS and r²SCAN"}, "the_electron's_capture_is": {"inverted": "HSE06, DD-r²SCAN, HISS and r²SCAN"}, "the_hole's_capture_is": {"not inverted": "HSE06 and r²SCAN", "inverted": "DD-r²SCAN and HISS"}, "range_of_λ_among_the_hybrids_as_percent_of_its_mean": 23}, "atoms_in_HSE06": {"orbital_that_takes_the_carrier": "By Löwdin's projections at x = 0.5 and one k-point, which can make like atoms differ, it has 52% on N4 (mostly p), 11% on N7 (mostly p) and 11% on N6 (mostly p), and 7% on the half of the atoms that is furthest from the defect.", "bonds_and_near_distances_that_change_most_Å_from_0_to_-1": ["N4–Sc1 2.065 → 1.983", "Si2–N4 1.740 → 1.662", "Si1–N4 1.740 → 1.662", "N5–Sc1 2.945 → 2.906", "Si1–N5 1.738 → 1.766", "Si2–N8 1.709 → 1.734"], "columns": "atom | place at x = 0, in Å from the defect's middle | move to x = 1, in Å | moments at x = 0 and 1, in μB | Bader charges likewise", "nearest_atoms": ["Sc1 | 0.00 0.00 0.00 | 0.05 -0.03 0.00 | 0.01 0.00 | 1.97 1.97", "N1 | -0.04 0.98 1.70 | 0.01 -0.01 0.01 | 0.00 0.00 | -2.26 -2.27", "N2 | -0.04 0.98 -1.70 | 0.01 -0.01 -0.01 | 0.00 0.00 | -2.26 -2.27", "N3 | -1.55 -1.24 0.00 | 0.00 0.01 0.00 | 0.00 0.00 | -2.26 -2.27", "N4 | 1.56 -1.35 0.00 | -0.02 0.02 0.00 | 0.58 0.00 | -1.77 -2.27", "N5 | 2.69 1.21 0.00 | 0.00 -0.01 0.00 | 0.00 0.00 | -2.39 -2.39", "Si1 | 3.07 -0.48 0.00 | -0.07 -0.05 0.00 | 0.03 0.00 | 3.19 3.19", "Si2 | 1.19 -3.05 0.00 | 0.00 0.09 0.00 | 0.03 0.00 | 3.19 3.20", "N6 | 1.34 -1.16 2.81 | 0.00 0.00 0.11 | 0.10 0.00 | -2.32 -2.39", "N7 | 1.34 -1.16 -2.82 | 0.00 0.00 -0.11 | 0.10 0.00 | -2.32 -2.39", "N8 | 2.76 -3.73 0.01 | -0.01 0.01 0.00 | 0.00 0.00 | -2.40 -2.40"]}, "curves_in_HSE06": {"columns": "x | Q in u½Å | the cell's energy in eV above its own minimum, of Sc_Si(0) | of Sc_Si(-1). Brackets mark a point that the curve leaves out, as one charge's electrons are changing their state there or before it, and a dash one that wasn't obtained.", "points": ["-2.31 | -2.58 | 2.590 | 6.112", "-1.69 | -1.88 | 1.394 | 4.148", "-1.10 | -1.23 | 0.599 | 2.614", "-0.54 | -0.60 | 0.145 | 1.449", "0.00 | 0.00 | 0.000 | 0.626", "0.25 | 0.28 | 0.030 | 0.357", "0.50 | 0.56 | 0.118 | 0.161", "0.75 | 0.84 | 0.251 | 0.041", "1.00 | 1.11 | (0.363) | 0.000", "1.47 | 1.63 | (0.520) | 0.146", "1.94 | 2.16 | (0.983) | 0.610", "2.41 | 2.68 | (1.779) | 1.411", "2.89 | 3.22 | (2.973) | 2.614"]}, "host_crystal": {"primitive_cell_Å": ["0.0000 0.0000 -2.9061", "3.8027 -6.5865 0.0000", "-7.6055 0.0000 0.0000"], "supercell_matrix": [[0, 2, 1], [0, 1, -1], [-4, -1, 0]], "nearest_image_Å": 13.2, "means_over_directions_in_r²SCAN": {"optical_permittivity": 4.02, "static_permittivity": 7.75, "mean_longitudinal_optical_phonon_meV": 130}, "masses_of_one_band_and_valley_in_HSE06": {"electron": {"density_of_states": 0.71, "harmonic_mean": 0.47}, "hole": {"density_of_states": 1.0, "harmonic_mean": 0.96}}}, "run_times": ["HSE06 relaxation and search for lower electronic states in our DFT code, 3 runs (168 atoms): 15 to 20 s each on one H200.", "HSE06 in our DFT code: both charges' relaxations, the points of both curves, and the searches for lower electronic states (168 atoms): 114 s on one H200.", "HSE06 relaxation of the perfect supercell, and band edges in the primitive cell, in our DFT code (168 atoms): 27 s on one H200.", "HSE06 electron–phonon couplings with the band edges in our DFT code (168 atoms): 57 s on one H200.", "DD-r²SCAN in our DFT code: both charges' relaxations, the points of both curves, and the searches for lower electronic states (168 atoms): 138 s on one H200.", "DD-r²SCAN relaxation of the perfect supercell, and band edges in the primitive cell, in our DFT code (168 atoms): 17 s on one H200.", "HISS in our DFT code: both charges' relaxations, the points of both curves, and the searches for lower electronic states (168 atoms): 194 s on one H200.", "HISS relaxation of the perfect supercell, and band edges in the primitive cell, in our DFT code (168 atoms): 37 s on one H200.", "r²SCAN in our DFT code: both charges' relaxations, the points of both curves, and the searches for lower electronic states (168 atoms): 511 s on 32 vCPUs (AMD EPYC).", "r²SCAN relaxation of the perfect supercell, and band edges in the primitive cell, in our DFT code (168 atoms): 12 s on 32 vCPUs (AMD EPYC)."]}